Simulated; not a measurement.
{"formula": "Na2PtH4", "space_group": "I4/mmm", "property": "large polarons", "method": {"name": "r²SCAN, by Fröhlich's model and Feynman's solution of it, from the band masses, the Born charges and the vibrations at Γ", "program": "dft", "known_error": "In our tests on six simple semiconductors and halides, the electrons' coupling lay within 20% of the value that follows from measurements in five (listed by Devreese, arXiv:cond-mat/0004497) and was half of it in CuCl (whose measured phonon we took from memory), and holes, edges of d or f bands and compounds of Pb, Bi or Po weren't tested."}, "notes": ["Spin–orbit coupling is left out. Where an edge is made of the levels of Pt, other than s levels, it can change that carrier's mass severalfold, and the other values change with the mass.", "Masses are in electron masses, at the polar phonons' energy from each band edge, and α is the Fröhlich coupling. The model leaves out short-range forces, which can trap a carrier whatever its α.", "Here k is in the reciprocal vectors of the cell that is given.", "The remaining notes are on the crystal's structure and ground state.", "The gap in r²SCAN is typically 20 to 30% too narrow, by our tests.", "With spin–orbit coupling a gap in r²SCAN is usually too narrow, so it needn't be nearer the real one than the gap without."], "structure": {"cell": {"a": 5.209, "c": 6.627}, "sites": [["Na", "4d", 0, 0.5, 0.25], ["Pt", "2a", 0, 0, 0], ["H", "8h", 0.2231, 0.2231, 0]], "relaxed_in": "r²SCAN", "starting_structure": "a measured one, of the deuterated compound, from the Crystallography Open Database"}, "values": {"electron_frohlich_coupling": 2.41, "electron_polaron_binding_meV": 81, "electron_polaron_mass_m_e": 0.91, "hole_frohlich_coupling": 6.28, "hole_polaron_binding_meV": null, "hole_polaron_mass_m_e": null, "mean_longitudinal_polar_phonon_meV": 32}, "ground_state": {"method": "r²SCAN", "program": "dft", "energy_above_hull_meV_per_atom": 0, "magnetic_order": "none"}, "notes_on_the_results": {"notes": ["ε∞ is 3.32 and ε₀ is 6.45, and 1/ε∞ − 1/ε₀, as a mean over directions, is 0.146. The longitudinal polar modes that screen most lie between 24 and 220 meV. One mean stands for them only roughly.", "Electrons, at the zone-boundary point k = (0, 0, 1): the conductivity mass is 0.56, and α uses ⟨√m⟩² = 0.57. Summed over the polar modes, α is 2.41, and with a mean phonon of 32 meV the length √(ħ/2mω) is 14.4 Å. The polaron is bound by 80.7 meV, and its mass is 0.91.", "Holes, at a point near k = (0.17, 0.17, 1): the conductivity mass is 2.8, and α uses ⟨√m⟩² = 3.9. Summed over the polar modes, α is 6.28, and with a mean phonon of 33 meV the length √(ħ/2mω) is 5.4 Å. The polaron is bound by 235 meV, and its mass is 250. With the band's anisotropy, the coupling is taken to add to the polaron's mass as α = 9.58 would in a round band. By direction and band, the masses run from about 1.1 to 19 or more, so one mass stands for them only roughly. The polaron's binding and mass count as no value, since so strongly coupled a carrier may well trap itself and hop, which a large polaron's model doesn't describe. At the zone-boundary point k = (0, 0, 1) the valence bands are within 0.03 eV of this edge, which a parabola with that conductivity mass wouldn't be, so the holes' values are rough."]}, "run_times": {"this_property": ["r²SCAN DFPT Γ-point phonons, permittivity and Born charges with their ground state (7 atoms, 192 k-points, further k-points of its own for the field's response): 13 s on 16 vCPUs (AMD EPYC).", "r²SCAN single point with band energies, 3 runs (7 atoms, 5×5×5 k-mesh): from 3 s (bands at 1 k-point) to 5 s (bands at 98 k-points) on 4 vCPUs (AMD EPYC), summing to 13 s.", "Together these used 4.3 vCPU-minutes."]}}